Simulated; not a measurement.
{"formula": "Ba3Zr2O7", "space_group": "I4/mmm", "property": "point defect", "of": {"defect": "interstitial H"}, "method": {"name": "r²SCAN supercell at one k-point, searched from several starting structures in PBEsol, relaxed in VASP, given its energies by single points in our DFT code, corrected for its size, and set against HSE06's band edges", "program": "VASP 6.6.1 for the supercells' structures, with our DFT code for their energies, our DFT code for the band edges and the permittivity, and pydefect 0.10.1 for the correction", "known_error": "Hydrogen's levels were 0.07 eV from measured ones on average in eight semiconductors, though in wide gaps it came out deep where a shallow state is also seen; formation energies were 0.5 eV off for Schottky and Frenkel pairs, nearly all in halides, and a like calculation of neutral oxygen vacancies was 0.8 eV off. All those tests but the oxygen vacancies' had VASP's energies for the supercells, and not our DFT code's. The cells weren't relaxed again in our DFT code, which would usually change the energies only slightly."}, "notes": ["Charges from +1 to −1 were calculated, in a supercell of 108 atoms whose images lie 12.6 Å apart. There, at one mean-value k-point, away from Γ, VASP relaxed eleven defect structures with PBEsol, and then, with r²SCAN, the best at each charge that the defect held. A relaxation stops, often at its first step in the second functional, once it is predicted to gain under 4 meV more in the first or 8 meV in the second, and that gain is counted. One that runs out of steps may have up to 50 meV left. The size correction (after Kumagai and Oba) uses a static permittivity of 24 to 45 by axis.", "Only its likeliest places were calculated, so a lower one may have been missed. Only the nearest neighbours are listed, so longer bonds may be left out. HSE06 often makes so wide a gap too narrow, by a few tenths of an eV or, in the widest, by over 2 eV, so levels may lie further from one edge or both than is given, and one just inside the true gap may be missed. The edges' error also passes into the formation energies of charged states, and of those with a shallow or localised carrier.", "The remaining notes are on the crystal's structure and ground state.", "The gap in r²SCAN is typically 20 to 30% too narrow, by our tests."], "caution": "Some of these results are doubtful; see the notes after them.", "values": {"host_band_gap_eV": 4.68, "stable_charges": [1, -1], "transition_levels": [{"charges": "+1/-1", "above_valence_band_eV": 3.33, "below_conduction_band_eV": 1.35}], "formation_energy_with_fermi_level_at_valence_band_top_eV": {"+1": -1.85, "-1": 4.81}, "formation_energy_with_fermi_level_in_mid_gap_eV": 0.49, "growth_for_these_energies": {"favours_the_defect": "most", "chemical_potentials_from_elements_at_0_K_eV": {"H": -0.71}, "in_equilibrium_with": ["H₂ gas at 1000 K and 1 bar"]}}, "structure": {"cell": {"a": 4.204, "c": 21.853}, "sites": [["Ba", "2a", 0, 0, 0], ["Ba", "4e", 0, 0, 0.186], ["Zr", "4e", 0, 0, 0.4027], ["O", "2b", 0, 0, 0.5], ["O", "4e", 0, 0, 0.307], ["O", "8g", 0, 0.5, 0.0962]], "relaxed_in": "r²SCAN", "starting_structure": "a calculated one from the Materials Project"}, "ground_state": {"method": "r²SCAN", "program": "our DFT code", "energy_above_hull_meV_per_atom": 0, "magnetic_order": "none"}, "notes_on_the_results": {"notes": ["Aligned by the mean electrostatic potential, HSE06's valence-band top lies 0.72 eV below r²SCAN's, and its conduction-band bottom 0.28 eV above r²SCAN's, whose gap is 3.69 eV with the supercell's settings. Unless it is said below, a deep level stays put while those edges move, so its depth changes by that edge's shift.", "The formation energies and levels are from single points in our DFT code with r²SCAN, at the same k-point, on the structures that VASP relaxed: the perfect cell's and the defect's at charges of +1, 0 and −1, and also as the trapped electron distorts it. The elements' energies are our DFT code's too, as the chemical potentials are. The structures, the spins and the orbitals that decide which states count are VASP's. So are r²SCAN's own gap and band edges above.", "The level (+1/−1) takes more than one electron at once (negative U), and there the charge 0 lies 0.85 eV higher with its electron self-trapped (and its self-interaction taken out).", "At a charge of +1, it has 1 O at 0.96 Å. At a charge of −1, it has 4 Ba at 2.48 Å and 4 O at 2.74 Å.", "These further numbers aren't settled. The distortion that traps the electron costs 2.34 eV, so that its light would peak at 1.83 eV.", "With the Fermi level at the valence-band top, the formation energy is 2.32 eV at a charge of 0. By these runs that charge is never stable.", "H₂ is taken as no richer than at 1000 K and 1 bar, and all else is at 0 K. Steam and hydrogen's other gaseous compounds are counted only as solids at 0 K, so in a crystal that hydrogen reduces easily the true formation energy is higher. With the Fermi level less than 1.85 eV above the valence-band top its energy is below zero, so it would form until it had pushed the Fermi level back."]}, "run_times": {"this_property": ["Our DFT code, r²SCAN single point, 6 runs: from 7 s (12 atoms, 64 k-points) to 83 s (109 atoms, 1 k-point, spin-polarised) on 4 vCPUs (Intel Xeon), summing to 5.2 min.", "Our DFT code, HSE06 single point with band energies (12 atoms, 25 k-points, bands at 5 k-points): 49 s on 16 vCPUs (AMD EPYC).", "Our DFT code, r²SCAN single point with band energies, 2 runs (12 atoms, 147 k-points): 11 s (bands at 4 k-points) and 37 s (bands at 19 k-points) on 4 vCPUs.", "Our DFT code, r²SCAN DFPT Γ-point phonons, permittivity and Born charges with their ground state (12 atoms, 64 k-points, further k-points of its own for the field's response): 58 s on 4 vCPUs (AMD EPYC).", "pydefect, finite-size charge corrections, 17 runs: 2 to 5 s each on 4 vCPUs, summing to 47 s.", "Its runs, timed or not, include those on the perfect crystal, and any on an element, but not those behind its hull of competing phases."]}}